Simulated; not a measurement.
{"film": "amorphous Ga–Zn oxide (Ga:Zn = 1:5)", "defect": "an oxygen vacancy", "method": "Plane-wave PAW DFT in VASP 6.6.1, with the potentials In_d, Ga_d_GW, Zn, O and H, at 450 eV, in a periodic amorphous cell of about 72 metal atoms, made self-consistent at the one k-point (¼, ¼, ¼). Each run begins with a rough one in PBEsol, which in a charged cell gives a BRMIX warning, as it starts from neutral atoms. Every run is a single point at a structure that r²SCAN relaxed in our DFT code, in a cell that a learned potential had quenched. A defect's structure is a minimum from a search about one site. It needn't be the lowest there, nor its charge the stable one. The cell has one defect for about 100 O, and a uniform background cancels any charge. Its O are matched to the perfect film's by the least movement, which also names any vacant site, and a distance from the defect is from the nearest of that site and its H. The O K edge is the absorption of X-rays by one O's 1s electron, in the dipole approximation, as the mean of three polarisations. The cell is made self-consistent, without spin, with a whole 1s electron or half of one taken from that O and from the cell, in the meta-GGA r²SCAN or LAK. With that density held, the empty levels are found at four special k-points. A line's energy is its level, plus the cost in total energy of the whole hole in the same functional, plus one constant for each method, which puts crystalline ZnO's highest peak at 537.6 eV, the median of seven published spectra, which span 1.1 eV. Lines are Gaussians, 1 eV wide at half height, and there are no vibrations or excitations of a second electron. Everything is for 528 to 548 eV. The edge is where the cross-section first reaches 0.25 Mb, the mean energy is weighted by it, and a peak is a maximum that stands out by 3% of the highest. An initial-state shift is the depth of r²SCAN's 1s level with no hole, less the mean in the perfect cell. For that, the levels of the half of the atoms that lie furthest from the defect are aligned with the perfect cell's. The O is the hydroxyl's, or at a vacancy the one within 4 Å whose level the vacancy changes most, up or down. It's compared with the O at the same site of the perfect film. A film's spectrum would be the mean over all its O. The initial-state shifts aren't corrected for the charged defect's periodic images or background. In, Ga and Zn count as bonded to O within 2.65, 2.35 and 2.5 Å, and to H within 2.45, 2.2 and 2.25, and H to O within 1.3.", "film's_making": "The film is modelled by 7 cubic, periodic and stoichiometric cells of 150 atoms, with no surface and no hydrogen of their own. A learned potential cooled each from a melt, at 30 K/ps from 1,900 to 700 K, at no pressure. Most compositions were cooled more slowly, but those like this one then tend to crystallise. 1 more of this film's cells was dropped for beginning to crystallise. r²SCAN relaxed the cells to zero pressure, though a cube keeps a shear stress of about 1 GPa, and aged them: it put a vacancy (neutral, and +2) or a proton at each O, or a hydride beside each metal atom, relaxed, undid that and relaxed again, and kept any form that was over 0.04 eV lower with no O–O or metal–metal bond. A wider search can still find lower ones. A sputtered or ALD film isn't made so, and its structure may differ.", "known_errors": "At three sites in r²SCAN with a whole hole, a 3×3×3 mesh in place of the four k-points changed the cross-section by 1% on average, and moved the edge and peaks by at most 0.1 eV, though a faint peak can come or go. No larger cell was tried, and no second code has repeated a spectrum.", "lab_check": "Six measured peaks of crystalline β-Ga₂O₃, In₂O₃ and Mg(OH)₂ were compared with our nearest ones. On the scale that we had fixed beforehand, from the highest peaks of ZnO and MgO, r²SCAN's with a whole hole were 1.0 eV off on average, or 30% of the peaks' spacing, which misses our bar of 15%. That matched different peaks of MgO, so after seeing the spectra we set the scale here on ZnO alone. On it the miss is 0.5 eV (15%) with a whole hole in either functional, which is no fresh test. Half a hole does as well on the oxides, but gives no separate first peak in the hydroxide. The heights weren't checked, and we found no measured spectrum of a film like these or of a defect.", "series": "O K edges: oxygen vacancies in amorphous Ga–Zn oxide (Ga:Zn = 1:5)", "cell": {"name": "cell 5, site 128", "atoms_with_no_defect": "Ga12 Zn60 O78", "side_Å": 12.34, "film's_density_g/cm³": 5.27}, "charge": "+2", "metals_about_the_vacant_site_in_the_perfect_film": "Zn4", "atoms_within_4_Å_of_the_defect_or_described_below,_by_their_numbers_in_this_cell,_xyz_in_Å": "the vacant site: 0.00 0.00 0.00; Zn 14: 1.69 -0.98 0.65; O 97: 0.11 -2.15 0.53; Zn 40: -1.73 -1.32 0.95; Zn 18: -0.09 2.53 0.31; O 87: 2.45 -0.34 -1.00; O 119: -0.25 -1.62 -2.33; O 84: -1.05 1.98 1.79; Zn 17: 1.32 -0.55 -2.64; O 86: -2.99 0.09 0.55; O 141: -0.36 2.63 -1.55; O 93: 1.92 2.41 0.43; Ga 6: -0.06 -3.04 -1.13; Zn 62: 2.68 1.67 -1.28; O 122: 2.62 -0.54 2.23; Zn 53: -1.99 -1.22 -2.96; Zn 70: -2.91 1.89 1.52; Zn 46: 2.90 1.51 2.16; O 83: -2.13 -1.84 2.79; Zn 12: -3.71 1.08 -0.96", "about_this_form": ["The film doesn't go back once this defect is undone, so its changes include a lasting rearrangement."], "O": "atom 97", "is": "the most changed O within 4 Å", "neighbours_(and_how_many_O_each_metal_has)": "Ga at 1.89 Å (4 O), Zn at 1.97 Å (3 O), Zn at 2.06 Å (4 O), Zn at 2.28 Å (5 O)", "from_the_defect_Å": 2.22, "in_the_perfect_film": "Ga at 1.87 Å (4 O), Zn at 1.99 Å (4 O), Zn at 2.05 Å (5 O), Zn at 2.06 Å (4 O)", "moved_from_there_Å": 1.02, "initial-state_shift_in_r²SCAN_eV": 0.97, "of_which_the_change_from_the_perfect_film_eV": 0.83, "absorption_in_the_perfect_film": {"cross-section_in_Mb_at_every_0.5_eV_from_528_eV": {"r²SCAN, whole hole": "0.00 0.00 0.00 0.00 0.00 0.00 0.01 0.04 0.12 0.26 0.50 0.81 1.09 1.18 1.02 0.92 0.97 0.93 0.88 0.89 0.77 0.64 0.59 0.57 0.53 0.48 0.44 0.41 0.41 0.44 0.45 0.48 0.48 0.42 0.34 0.32 0.34 0.35 0.33 0.33 0.33", "r²SCAN, half a hole": "0.00 0.00 0.00 0.00 0.00 0.01 0.03 0.09 0.17 0.28 0.45 0.66 0.88 1.00 1.02 1.06 1.08 1.11 1.20 1.16 0.97 0.79 0.75 0.76 0.70 0.62 0.55 0.53 0.55 0.55 0.57 0.61 0.56 0.45 0.40 0.42 0.43 0.40 0.38 0.38 0.37", "LAK, whole hole": "0.00 0.00 0.00 0.00 0.00 0.00 0.02 0.05 0.14 0.30 0.54 0.85 1.09 1.10 0.94 0.91 0.96 0.88 0.84 0.85 0.73 0.59 0.56 0.55 0.51 0.46 0.42 0.39 0.41 0.43 0.44 0.47 0.47 0.40 0.32 0.30 0.33 0.34 0.32 0.33 0.33"}, "peaks_in_eV_(and_Mb)": {"r²SCAN, whole hole": "534.4 (1.19), 536.1 (0.97), 543.8 (0.49)", "r²SCAN, half a hole": "537.1 (1.20), 543.5 (0.61), 545.8 (0.43)", "LAK, whole hole": "534.2 (1.12), 536.0 (0.96), 543.8 (0.48)"}, "edge_eV": {"r²SCAN, whole hole": 532.46, "r²SCAN, half a hole": 532.39, "LAK, whole hole": 532.37}, "mean_energy_eV": {"r²SCAN, whole hole": 538.63, "r²SCAN, half a hole": 538.96, "LAK, whole hole": 538.59}}, "absorption_with_the_defect": {"cross-section_in_Mb_at_every_0.5_eV_from_528_eV": {"r²SCAN, whole hole": "0.00 0.00 0.00 0.00 0.00 0.00 0.02 0.06 0.14 0.37 0.84 1.21 1.19 1.08 1.09 1.03 0.84 0.75 0.72 0.75 0.76 0.70 0.58 0.44 0.39 0.38 0.41 0.42 0.38 0.34 0.34 0.36 0.37 0.41 0.46 0.47 0.42 0.37 0.34 0.31 0.30", "r²SCAN, half a hole": "0.00 0.00 0.00 0.00 0.00 0.01 0.03 0.10 0.21 0.42 0.75 1.04 1.08 1.07 1.12 1.16 1.14 1.05 0.99 1.00 0.98 0.89 0.73 0.60 0.55 0.54 0.56 0.50 0.42 0.40 0.42 0.43 0.46 0.51 0.56 0.53 0.47 0.42 0.36 0.34 0.35", "LAK, whole hole": "0.00 0.00 0.00 0.00 0.00 0.00 0.03 0.09 0.19 0.50 0.96 1.14 1.04 0.99 1.04 0.96 0.81 0.73 0.71 0.75 0.75 0.68 0.54 0.41 0.37 0.37 0.40 0.42 0.37 0.33 0.33 0.35 0.36 0.40 0.45 0.45 0.40 0.36 0.33 0.30 0.29"}, "peaks_in_eV_(and_Mb)": {"r²SCAN, whole hole": "533.7 (1.24), 537.8 (0.76), 541.4 (0.43), 545.3 (0.47)", "r²SCAN, half a hole": "535.6 (1.16), 545.0 (0.56)", "LAK, whole hole": "533.4 (1.14), 535.0 (1.05), 537.7 (0.76), 541.4 (0.42), 545.3 (0.46)"}, "edge_eV": {"r²SCAN, whole hole": 532.3, "r²SCAN, half a hole": 532.11, "LAK, whole hole": 532.13}, "mean_energy_eV": {"r²SCAN, whole hole": 538.38, "r²SCAN, half a hole": 538.59, "LAK, whole hole": 538.3}}, "change_from_the_perfect_film_eV": {"edge": {"r²SCAN, whole hole": -0.16, "r²SCAN, half a hole": -0.28, "LAK, whole hole": -0.24}, "mean energy": {"r²SCAN, whole hole": -0.26, "r²SCAN, half a hole": -0.36, "LAK, whole hole": -0.29}}, "run_times": ["r²SCAN ground state, with core levels and field gradients, in VASP, 2 runs (149 to 150 atoms): 395 to 442 s each on 16 vCPUs (AMD EPYC, Intel Xeon).", "r²SCAN single point with a core hole, and its absorption at that density, in VASP, 2 runs (149 to 150 atoms): 1,291 to 1,505 s each on 16 vCPUs (AMD EPYC, Intel Xeon).", "r²SCAN single point with half a core hole, and its absorption at that density, in VASP, 2 runs (149 to 150 atoms): 1,235 to 1,789 s each on 16 vCPUs (AMD EPYC, Intel Xeon).", "LAK single point with a core hole, and its absorption at that density, in VASP, 2 runs (149 to 150 atoms): 1,385 to 1,753 s each on 16 vCPUs (AMD EPYC).", "LAK ground state, with core levels and field gradients, in VASP, 2 runs (149 to 150 atoms): 449 to 638 s each on 16 vCPUs (AMD EPYC, Intel Xeon)."]}